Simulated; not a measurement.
{"formula": "Ta4AlB", "space_group": "P4/mcc", "property": "electric field gradients and quadrupole couplings", "method": {"name": "r²SCAN", "program": "dft", "known_error": "In our tests on 74 crystals, 83 quadrupole couplings of various elements lay typically 10% from the measured ones, and within 25% four times in five, though small ones can be far off."}, "notes": ["The gradients are for atoms at rest. Vzz is the tensor's principal value of largest size. A coupling is the size of eQVzz/h, for the isotope's tabulated quadrupole moment Q (Stone, IAEA, INDC(NDS)-0833, 2021).", "Spin–orbit coupling is left out, which can move the gradients at and beside Ta. In our tests it moved some heavy elements' by next to nothing, and Bi's in Bi₂Se₃ by over half."], "caution": "Some of these results are doubtful; see the notes after them.", "structure": {"cell": {"a": 6.055, "c": 5.012}, "sites": [["Ta", "8m", 0.1837, 0.3625, 0], ["Al", "2a", 0, 0, 0.25], ["B", "2c", 0.5, 0.5, 0.25]], "relaxed_in": "r²SCAN", "starting_structure": "a calculated one from the Alexandria database"}, "values": {"sites": {"Ta": {"Vzz_1e21_V_per_m2": -8.17, "asymmetry": 0.48, "isotope": "181Ta", "quadrupole_coupling_size_MHz": 626, "highest_NQR_line_MHz": 131}, "Al": {"Vzz_1e21_V_per_m2": 0.83, "asymmetry": 0.0, "Vzz_axis": "along c (towards a neighbouring Al)", "isotope": "27Al", "quadrupole_coupling_size_MHz": 2.94, "highest_NQR_line_MHz": 0.883}, "B": {"Vzz_1e21_V_per_m2": 1.13, "asymmetry": 0.0, "isotope": "11B", "quadrupole_coupling_size_MHz": 1.11, "highest_NQR_line_MHz": 0.554}}}, "ground_state": {"method": "r²SCAN", "program": "dft", "energy_above_hull_meV_per_atom": 12, "magnetic_order": "none"}, "notes_on_the_results": {"notes": ["By Löwdin's projections, Al's p orbital along the axis of Vzz holds 0.76 electrons, and the two across it 0.92 each on average. These counts move charge from anions to cations, so they compare only between sites with like neighbours, and to about 0.03 electron. In our tests an imbalance of under 0.2 electron followed the gradient poorly.", "At Ta and B, a coarser mesh of k-points may change the gradient by up to a quarter, or by 0.04 × 10²¹ V/m² where it is small."]}, "run_times": {"this_property": ["r²SCAN single point with electric field gradients (12 atoms, 1,008 k-points): 8 s on 16 vCPUs (AMD EPYC).", "r²SCAN single point with electric field gradients (12 atoms, 448 k-points): 13 s on 4 vCPUs (AMD EPYC).", "r²SCAN single point (12 atoms, 448 k-points): 16 s on 4 vCPUs (AMD EPYC).", "Together these used 4.1 vCPU-minutes."]}}